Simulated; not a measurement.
{"subject": "Segregation of S in place of Co to the coincidence interface of Si-terminated CoSi2(111) with Ta-terminated WC-type TaN(0001)", "series": ["Guests in place of Co at the coincidence interface of Si-terminated CoSi2(111) with Ta-terminated WC-type TaN(0001), in which the guest changes", "S in place of Co at the interfaces of CoSi2 (fluorite), in which the other material or the faces that meet changes"], "method": "Plane-wave PAW r²SCAN, at a cutoff of 510 eV, with no spin–orbit coupling, zero-point energy or entropy. The periodic cell has 189 sites and one guest for every 0.86 nm² of the interface, 9.9 Å from its images. Its size is fixed, and its second interface, whose atoms are held, is 15.5 Å away across the CoSi2. The learned potential PET-MAD proposed forms at the interface from 62 starts. r²SCAN relaxed 7 of those forms, mostly the likeliest to be lowest. The perfect crystal, in a cell of 96 sites, was searched likewise. Throughout, the perfect crystal included, the guest replaces one Co atom. It may prefer another sort of site, which isn't compared here. A guest beside a vacancy wasn't tried, and a large one may lie lower there. Nor was it tried on the sites of the TaN or inside that, where it may lie lower. Relaxations ran to 0.015 eV/Å, looser than the program's default, on 4 k-points with a Gaussian smearing of 0.25 eV. Each energy is a single point on 24 k-points, at a smearing of 0.15 eV, with a search for lower electronic states, extrapolated to no smearing. In those the program solves a few k-points and interpolates to the rest, which isn't its default, and the search's trials take a coarser mesh. The other cells' meshes are about as dense. The other methods are such single points on r²SCAN's lowest structures, scaled to their own volume of CoSi2: PBEsol (480 eV, lengths × 0.9993) and RPBE (480 eV, lengths × 1.0144). Neighbours are an element's atoms up to 1.25 times as far as its nearest. A segregation energy is a form's energy less that of the guest's lowest form in the perfect crystal, so a negative one means that the interface binds it. The perfect crystal's lowest form was also relaxed in r²SCAN in a cell of 324 sites. That changes its lowest energy by -0.10 eV in r²SCAN, and the segregation energies count from there. PBEsol and RPBE take r²SCAN's change. Whether the guest would dissolve or precipitate isn't tested.", "known_errors": "In our tests on 6 cases at interfaces, twice the area moved the lowest segregation energy by 0.04 eV on average (8% of the mean size, and at most 0.11 eV), and the change in the work of separation by 0.07 eV on average (8% of the mean size, and at most 0.18 eV). Harder searches on other potentials found a form over 0.05 eV lower, in the bulk or at the interface, in none of 20 random cases, and on the faces in 4 of 20. None of those tests had a compound wire or SiO2. ", "lab_check": "Too few measurements could be compared to pass or fail our segregation energies at interfaces. Against the only one, a loosely measured enthalpy at Al's interface with Al₂O₃, r²SCAN bound the guest too weakly, by 57% of the measured size.", "clean_interface": {"method": "r²SCAN", "surface_cells_of_wire_and_partner": [7, 12], "angle_between_their_shortest_lattice_vectors_deg": 10.9, "wire_strain_percent": 0, "partner_principal_strains_percent": [-2.2, -2.2], "wire_thickness_A": 15.5, "partner_thickness_A": 11.0, "wire_atoms_in_a_full_layer": 21, "wire_atoms_added_at_the_interface": 0, "wires_outer_layers": [{"atoms": 21, "spacing_from_the_partners_first_layer_A": 2.78}], "pairs_across_the_interface": {"Co-N": {"shortest_A": 3.96}, "Co-Ta": {"shortest_A": 2.75, "within_3.55_A": {"pairs_per_nm2": 21.0, "mean_A": 3.06}}, "Si-N": {"shortest_A": 3.57}, "Si-Ta": {"shortest_A": 2.42, "within_3.37_A": {"pairs_per_nm2": 25.7, "mean_A": 2.79}}}, "a_layer_of_the_wire": "It has 3 planes, over which its values are means. The outermost plane is 2.15 Å from the partner's first layer.", "work_of_separation_J_m2": 3.88, "work_of_parting_one_layer_within_the_wire_J_m2": 2.96, "found_by": "learned potentials' searches over translations and the number of the wire's formula units, with the lowest forms relaxed in r²SCAN. The orientation and termination were chosen, and the interface was kept sharp."}, "in_the_perfect_crystal": [{"form": "in place of Co", "r²SCAN": {"site_without_the_guest": {"neighbours": "8 Si at a mean 2.30 Å", "Voronoi_volume_A3": 10.6}, "guest_to_neighbours_A": {"Si": [2.51, 2.51, 2.51, 2.51, 2.51, 2.51, 2.51, 2.51]}, "guest_Voronoi_volume_A3": 13.7, "largest_move_of_the_host_A": 0.21, "guest_Bader_charge_e": -1.42}}], "at_the_interface": [{"form": "in place of Co, 0.6 Å from the plane (the roomiest site)", "such_places_per_nm2": 1.17, "r²SCAN": {"site_without_the_guest": {"neighbours": "7 Si at a mean 2.39 Å and 3 Ta at a mean 3.03 Å", "Voronoi_volume_A3": 12.5}, "guest_off_that_site_A": 0.97, "guest_to_neighbours_A": {"Si": [2.39, 2.54, 2.79, 2.82, 2.86], "Ta": [2.41, 2.43, 2.58]}, "guest_Voronoi_volume_A3": 15.4, "largest_move_of_the_host_A": 0.94, "guest_Bader_charge_e": -1.2, "segregation_energy_eV": 0.02}}, {"form": "in place of Co, 0.6 Å from the plane", "such_places_per_nm2": 1.17, "r²SCAN": {"site_without_the_guest": {"neighbours": "7 Si at a mean 2.36 Å and 3 Ta at a mean 3.12 Å", "Voronoi_volume_A3": 12.4}, "guest_off_that_site_A": 0.96, "guest_to_neighbours_A": {"Ta": [2.39, 2.43, 2.59], "Si": [2.4, 2.5, 2.78, 2.81, 2.88]}, "guest_Voronoi_volume_A3": 15.3, "largest_move_of_the_host_A": 0.67, "guest_Bader_charge_e": -1.2, "segregation_energy_eV": 0.02}}, {"form": "in place of Co, 1.8 Å from the plane", "such_places_per_nm2": 1.17, "r²SCAN": {"site_without_the_guest": {"neighbours": "7 Si at a mean 2.27 Å", "Voronoi_volume_A3": 11.2}, "guest_off_that_site_A": 0.43, "guest_to_neighbours_A": {"Si": [2.32, 2.44, 2.45, 2.52, 2.57, 2.71, 2.71], "Ta": [2.71]}, "guest_Voronoi_volume_A3": 14.4, "largest_move_of_the_host_A": 0.68, "guest_Bader_charge_e": -1.41, "segregation_energy_eV": 0.62}}, {"form": "in place of Co, 1.9 Å from the plane (the tightest site)", "such_places_per_nm2": 1.17, "r²SCAN": {"site_without_the_guest": {"neighbours": "7 Si at a mean 2.23 Å and 1 Ta at a mean 2.94 Å", "Voronoi_volume_A3": 10.5}, "guest_off_that_site_A": 0.41, "guest_to_neighbours_A": {"Si": [2.34, 2.44, 2.46, 2.5, 2.56, 2.62, 2.7], "Ta": [2.66]}, "guest_Voronoi_volume_A3": 14.1, "largest_move_of_the_host_A": 0.65, "guest_Bader_charge_e": -1.45, "segregation_energy_eV": 0.75}}, {"form": "in place of Co, 1.5 Å from the plane", "such_places_per_nm2": 1.17, "r²SCAN": {"site_without_the_guest": {"neighbours": "7 Si at a mean 2.32 Å and 3 Ta at a mean 3.08 Å", "Voronoi_volume_A3": 11.5}, "guest_off_that_site_A": 0.47, "guest_to_neighbours_A": {"Si": [2.29, 2.38, 2.44, 2.55, 2.62, 2.73, 2.79], "Ta": [2.69]}, "guest_Voronoi_volume_A3": 14.5, "largest_move_of_the_host_A": 0.71, "guest_Bader_charge_e": -1.45, "segregation_energy_eV": 0.93}}, {"form": "in place of Co, 0.7 Å from the plane", "such_places_per_nm2": 1.17, "r²SCAN": {"site_without_the_guest": {"neighbours": "7 Si at a mean 2.33 Å and 3 Ta at a mean 2.98 Å", "Voronoi_volume_A3": 11.4}, "guest_off_that_site_A": 0.78, "guest_to_neighbours_A": {"Si": [2.35, 2.45, 2.52, 2.66, 2.94], "Ta": [2.41, 2.43, 2.72]}, "guest_Voronoi_volume_A3": 14.1, "largest_move_of_the_host_A": 0.43, "guest_Bader_charge_e": -1.41, "segregation_energy_eV": 1.41}}], "lowest_form": {"segregation_energy_eV": {"r²SCAN": 0.02, "PBEsol": -0.19, "RPBE": -0.14}, "agreement": "In PBEsol and RPBE the interface binds the guest. In r²SCAN the value is within 0.05 eV of zero. They span 0.21 eV, or 111% of the largest."}, "cohesion": {"method": "The cell is parted between its two materials by 13 Å of vacuum, with a dipole correction, and relaxed. The change in the work of separation is the guest's energy on the faces less that in its lowest form at the interface (Rice and Wang's measure), so a positive one strengthens it and a negative one embrittles it. This is ideal brittle parting, with no plasticity, and it matters only as far as the guest gathers there. r²SCAN relaxed 3 of the potential's forms on the faces. The two materials stay joined at the cell's second interface.", "lab_check": "This sort missed its lab check, of the sign of a guest's effect on adhesion. With the guest in the lowest form that counted on either face, r²SCAN (in some cases r²SCAN+rVV10) had the right sign in 12 of 13 cases where it lowers a measured adhesion, and in 6 of 11 where it raises one (3 of 11 before we found values on oxides' faces unsound, and stopped counting them). With the guest kept on the wire's face those were 9 of 13 and 9 of 11. Most of the measurements are loose, and a bare face can be far more reactive than a real one.", "with_the_guest_on_the_face_of_the_wire": {"form": "1.2 Å beyond the outermost plane of the face of CoSi2, with one Co site left empty 1.8 Å away", "r²SCAN": {"site_without_the_guest": {"neighbours": "7 Si at a mean 2.29 Å"}, "guest_off_that_site_A": 1.81, "guest_to_neighbours_A": {"Si": [2.35, 2.35, 2.36]}, "largest_move_of_the_host_A": 0.11, "guest_Bader_charge_e": -1.18, "change_in_work_function_eV": -0.08, "segregation_energy_eV": -2.22}, "change_in_work_of_separation_eV_per_guest": {"r²SCAN": -2.24, "PBEsol": -1.82, "RPBE": -1.95}, "at_this_coverage": {"r²SCAN": {"J_m2": -0.42, "percent_of_the_clean_work": -10.8}}, "agreement": "The methods agree on the sign. In r²SCAN, PBEsol and RPBE it lowers the work of this parting, which isn't the easiest. They span 0.42 eV, or 19% of the largest."}, "with_the_guest_on_the_face_of_the_other_material": {"form": "1.8 Å beyond the outermost plane of the face of TaN, with one Co site left empty on the other face", "r²SCAN": {"site_without_the_guest": {"neighbours": "7 Si at a mean 2.29 Å"}, "guest_to_neighbours_A": {"Ta": [2.46, 2.46, 2.47], "N": [3.23]}, "largest_move_of_the_host_A": 0.12, "guest_Bader_charge_e": -1.03, "change_in_work_function_eV": -0.04, "segregation_energy_eV": -4.26}, "change_in_work_of_separation_eV_per_guest": {"r²SCAN": -4.27, "PBEsol": -3.62, "RPBE": -3.84}, "at_this_coverage": {"r²SCAN": {"J_m2": -0.8, "percent_of_the_clean_work": -20.6}}, "agreement": "The methods agree on the sign. In r²SCAN, PBEsol and RPBE it lowers the work of separation of the interface. They span 0.65 eV, or 15% of the largest."}, "notes_on_the_results": {"doubts": ["The clean CoSi2 parts more easily within itself, so this isn't where the joint would break, and its own atoms may also gain by staying on the other face."]}}, "structure": {"about": "The lowest form at the interface, relaxed in r²SCAN, in Å, from the guest outwards. The interface is normal to z.", "cell": [[9.396, 3.255, 0.0], [-7.517, 6.51, 0.0], [-0.164, 0.915, 26.537]], "atoms": "S 0.00 0.00 0.00; Si 2.01 -1.26 -0.27; Ta 1.19 -0.78 1.94; Ta -1.54 -0.26 1.86; Si -0.64 2.40 -0.54; Ta 0.33 1.86 1.75; Si -2.64 -0.84 -0.33; Si -0.39 -2.05 -1.91; Si 1.60 1.39 -1.91; Si -2.31 1.42 -1.95; Si -0.47 0.34 -3.46; Ta -0.66 -2.99 1.76; Co 3.36 0.27 -1.08; N -0.33 -1.37 3.31; Co 1.47 -3.10 -1.23; Co 1.32 3.36 -0.84; N -1.25 1.37 3.23; N 1.58 0.82 3.29; Co -2.17 -2.97 -0.82; Ta 3.15 1.31 1.77; Ta -2.51 2.48 1.67; Si -0.30 -4.24 -0.44; Si 3.46 2.55 -0.42; Si 3.37 -1.94 -2.03; Co -4.16 0.27 -1.35; Ta 2.13 -3.49 1.70; Co -2.38 3.66 -0.85; N 2.50 -1.91 3.23; Co -0.46 -1.82 -4.11; Ta -3.42 -2.45 1.72; Co 1.43 1.37 -4.10; N -3.14 -0.82 3.20; Ta 4.03 -1.35 1.69; Ta -4.35 0.27 1.62; N 0.63 3.52 3.14; Si -4.19 2.30 -0.44; Si 3.36 0.28 -3.43; Si 1.45 -2.98 -3.49; Ta 1.25 -0.83 4.71; Ta -1.58 -0.28 4.68; Si -4.18 -1.92 -1.96; Co -2.30 1.44 -4.20; Si -2.31 -2.96 -3.34; Ta 0.31 1.90 4.66; Si 1.42 3.54 -3.36; Si 1.44 -0.79 -4.94; N 0.60 -4.09 3.18; N -2.20 -3.54 3.16; Si 5.29 -0.68 -0.47; Si -2.31 3.57 -3.38; N 4.39 0.25 3.21; N -4.08 1.91 3.14; Si -4.20 0.30 -3.57; Si -2.32 -0.75 -4.96; Si -0.41 2.51 -4.95; Ta -0.63 -3.01 4.65; Co 3.34 -1.87 -4.21; Ta 3.14 1.35 4.67; Ta -2.51 2.43 4.62; Co -4.16 -1.90 -4.19; Ta 2.19 -3.55 4.63; N -0.32 -1.38 6.11; Ta -3.45 -2.46 4.63; Ta 4.08 -1.37 4.63; Si -0.47 -4.00 -4.93; N -1.26 1.35 6.10; N 1.57 0.80 6.13; Ta -4.39 0.26 4.62; Si 3.32 2.43 -4.94; Si -6.10 1.27 -1.97; N 5.33 -2.44 3.12; Si -0.45 -1.82 -6.45; N -5.94 -0.29 3.17; Si 1.43 1.42 -6.44; N 2.52 -1.93 6.10; N -3.14 -0.83 6.09; Si -4.22 2.47 -4.97; Si -2.33 1.43 -6.49; N 0.62 3.51 6.07; Si 5.22 -0.80 -4.96; Ta 6.90 -1.92 1.51; N 0.62 -4.10 6.08; N -2.20 -3.55 6.07; Co 1.43 -0.74 -7.21; Ta -7.19 0.77 1.70; N 4.38 0.25 6.10; Si 3.32 -1.83 -6.50; N -4.07 1.88 6.08; Si 7.09 -1.88 -1.82; Co -6.13 1.36 -4.21; Co -2.32 -0.73 -7.23; Co -0.43 2.52 -7.21; Ta -1.57 -0.29 7.54; Ta 1.27 -0.84 7.56; Ta 0.31 1.88 7.56; Si -4.20 -1.83 -6.49; Si -0.44 0.35 -7.98; Ta -0.63 -3.01 7.53; Co -0.46 -3.98 -7.21; Ta -2.51 2.42 7.55; Co 3.29 2.50 -7.22; Ta 3.14 1.33 7.60; Co 7.08 -1.86 -4.08; N 5.32 -2.46 6.07; Ta 6.89 -1.92 4.59; N -5.95 -0.29 6.10; Ta -7.20 0.80 4.62; Si 1.42 -2.91 -8.00; Ta -3.45 -2.46 7.54; Si 3.31 0.34 -7.99; Ta 4.08 -1.38 7.55; Ta -4.39 0.25 7.55; Co -4.21 2.51 -7.24; Si -2.32 -2.90 -8.00; Ta -0.63 4.59 7.51; Si 1.43 3.61 -8.00; Co 5.20 -0.74 -7.24; Si -6.09 1.42 -6.50; Si -4.22 0.34 -7.98; N -0.29 -1.39 8.94; N -1.25 1.34 8.99; N 1.58 0.78 9.04; N 2.53 -1.95 8.97; N -3.12 -0.82 8.96; N 0.60 3.49 8.96; Si 1.44 -0.72 -9.50; Ta -5.32 2.95 7.52; Si 7.08 -1.83 -6.43; Si -2.33 -0.71 -9.51; Si -0.44 2.56 -9.50; Si 5.20 -2.91 -7.98; N -4.06 1.86 8.98; N 4.39 0.25 9.03; N -2.20 4.04 8.98; N 3.44 2.95 9.03; Co -0.42 0.37 -10.27; Si -0.46 -3.95 -9.51; Si 3.27 2.54 -9.50; Ta -7.21 0.78 7.53; Ta -1.49 -0.29 10.39; Ta 1.26 -0.88 10.45; Ta 0.33 1.92 10.47; Si -4.23 2.55 -9.52; Co 1.42 -2.87 -10.31; Co 3.30 0.39 -10.30; Si 5.19 -0.68 -9.52; Ta -0.63 -3.02 10.44; Co -2.33 -2.86 -10.31; Co 1.42 3.65 -10.31; Ta -2.51 2.41 10.53; Co -4.26 0.37 -10.27; Si -2.34 1.47 -10.85; Ta 3.13 1.33 10.69; Si -0.45 -1.77 -11.07; Si 1.43 1.48 -11.06; Ta 4.02 -1.39 10.47; Ta -4.35 0.20 10.47; Ta -0.67 4.65 10.38; Ta 2.16 4.05 10.43; N 7.20 -0.29 8.93; N -6.90 2.39 8.94; Si 3.29 -1.78 -11.06; Co 5.18 -2.83 -10.27; Si -4.22 -1.78 -11.07; Ta -5.36 2.88 10.39; Ta 5.98 0.81 10.43; Si -0.44 0.42 -12.50; Si 1.22 0.38 12.60; Si -6.10 1.47 -11.08; Si -2.55 0.41 12.57; Si 1.46 -2.84 -12.54; Si 3.29 0.42 -12.54; Si -0.74 3.39 12.56; Co -0.62 -0.84 13.01; Si -2.36 -2.80 -12.54; Si 1.39 3.64 -12.54; Si -4.24 0.40 -12.51; Si 7.06 -1.77 -11.08; Si -0.63 -3.00 12.90; Co -2.35 1.51 -13.04; Co 1.30 2.49 13.06; Co 3.04 -0.83 13.06; Si 4.91 0.16 12.59; Si -4.23 3.46 12.57; Co -4.35 -0.92 13.06; Si 5.16 -2.81 -12.51; Si -6.14 0.21 12.59; Co -6.28 2.41 12.99; Co 6.89 -0.83 12.99"}, "run_times": ["relaxations with the learned potential PET-MAD, which propose the guest's sites, 3 runs (96 to 189 atoms): 80 to 1,267 s each on 16 vCPUs (AMD EPYC).", "r²SCAN relaxation, 17 runs (96 to 189 atoms): 70 to 2,081 s each on 8 vCPUs (AMD EPYC, Intel Xeon).", "r²SCAN single point, with a search for lower electronic states, in the DFT code, 4 runs (96 atoms): 340 to 477 s each on 8 vCPUs (AMD EPYC).", "PBEsol stresses of the perfect crystal, for its lattice, in the DFT code (3 atoms): 6 s on 16 vCPUs (AMD EPYC).", "PBEsol single point, with a search for lower electronic states, in the DFT code, 2 runs (96 atoms): 275 to 312 s each on 8 vCPUs (AMD EPYC).", "RPBE stresses of the perfect crystal, for its lattice, in the DFT code (3 atoms): 6 s on 16 vCPUs (AMD EPYC).", "RPBE single point, with a search for lower electronic states, in the DFT code, 2 runs (96 atoms): 225 to 302 s each on 8 vCPUs (AMD EPYC).", "r²SCAN single point, with a search for lower electronic states, in the DFT code, 10 runs (189 atoms): 68 to 684 s each on one H200.", "PBEsol single point, with a search for lower electronic states, in the DFT code, 5 runs (189 atoms): 31 to 48 s each on one H200.", "RPBE single point, with a search for lower electronic states, in the DFT code, 5 runs (189 atoms): 30 to 52 s each on one H200.", "r²SCAN relaxation, 5 runs (189 atoms): 19 to 34 s each on one H200.", "r²SCAN relaxation (324 atoms): 15 s on one H100.", "r²SCAN single point, with a search for lower electronic states, in the DFT code, 2 runs (324 atoms): 81 to 87 s each on one H100."]}